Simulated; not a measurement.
{"formula": "SrMg3TiN4", "space_group": "I4_1/a", "property": "point defect", "of": {"defect": "Mg on Sr's site"}, "method": {"name": "DD-RSH-CAM supercell at one k-point, with the atoms held where r²SCAN left them after a search in PBEsol, and corrected for its size", "program": "VASP 6.6.1, with our DFT code for the band gap and the permittivities, and pydefect 0.10.1 for the correction"}, "notes": ["Charges from +2 to −2 were calculated, in a supercell of 72 atoms whose images lie 10.8 Å apart. There, at one mean-value k-point, away from Γ, VASP relaxed 18 defect structures with PBEsol, and then, with r²SCAN, the best at each charge that the defect held. A relaxation stops, often at its first step in the second functional, once it is predicted to gain under 4 meV more in the first or 8 meV in the second, and that gain is counted. One that runs out of steps may have up to 50 meV left. The size correction (after Kumagai and Oba) uses a static permittivity of 15 to 22 by axis.", "VASP then ran DD-RSH-CAM on four of the defect's structures and on the perfect cell, with the atoms held. Those are the states that were stable in r²SCAN or might become so, and the hybrid hasn't tested any other charge. The valence-band top is the perfect cell's highest level, moved by r²SCAN's step from its k-point to the true top, and the gap of 4.1 eV is DD-RSH-CAM's by our DFT code. DD-RSH-CAM's share of exact exchange falls from 100% at short range to 19% at long range, which is the inverse of the crystal's electronic permittivity, and is half way between at 0.4 Å. Where a band edge is made of d levels whose shell isn't full, DD-RSH-CAM's gap can be far too wide: by 1 to 3 eV in the monoxides from MnO to NiO (Liu et al., 2020, J. Phys.: Condens. Matter 32, 015502). In our tests it is 0.7 eV too wide in TiO₂, whose shell is empty, and in LiCoO₂, whose cobalt has no moment, it is 6.5 eV where HSE06 gives 4.2.", "An electron that might trap itself beside it wasn't sought. This Mg has its usual valence at a charge of 0, so at −2 the last electrons may be trapped on the host's atoms beside it. Only the nearest neighbours are listed, so longer bonds may be left out.", "The remaining notes are on the crystal's structure and ground state.", "The gap in r²SCAN is typically 20 to 30% too narrow, by our tests."], "caution": "Some of these results are doubtful; see the notes after them.", "values": {"host_band_gap_eV": 4.07, "stable_charges": [1, 0, -1, -2], "transition_levels": [{"charges": "+1/0", "above_valence_band_eV": 0.59, "below_conduction_band_eV": 3.48}, {"charges": "0/-1", "above_valence_band_eV": 3.7, "below_conduction_band_eV": 0.37}, {"charges": "-1/-2", "above_valence_band_eV": 3.93, "below_conduction_band_eV": 0.14}]}, "structure": {"origin_choice": 2, "cell": {"a": 11.845, "c": 13.731}, "sites": [["Sr", "16f", 0.2446, 0.0042, 0.3155], ["Mg", "16f", 0.0158, 0.4021, 0.8177], ["Mg", "16f", 0.023, 0.4083, 0.5596], ["Mg", "16f", 0.0237, 0.4078, 0.0626], ["Ti", "16f", 0.0273, 0.4205, 0.31], ["N", "16f", 0.0631, 0.0862, 0.4276], ["N", "16f", 0.0657, 0.0787, 0.1943], ["N", "16f", 0.0758, 0.0759, 0.6864], ["N", "16f", 0.0848, 0.0837, 0.9422]], "relaxed_in": "r²SCAN", "starting_structure": "a guess, made by putting other elements into another crystal's structure, and relaxing or resizing it with learned potentials"}, "ground_state": {"method": "r²SCAN", "program": "our DFT code", "energy_above_hull_meV_per_atom": 0, "magnetic_order": "none"}, "notes_on_the_results": {"notes": ["As the Fermi level rises through the gap, the defect's charge goes from +1 to 0, then −1, then −2. (+1/0) lies 0.59 eV above the valence-band top and 3.48 eV below the conduction-band bottom. (0/−1) lies 3.70 eV above the valence-band top and 0.37 eV below the conduction-band bottom. (−1/−2) lies 3.93 eV above the valence-band top and 0.14 eV below the conduction-band bottom.", "Counting from the valence-band top, the study from r²SCAN's energies, in HSE06's gap of 3.6 eV, has (+1/0) at 0.28 eV; (0/−1) at 3.31 eV. That puts (+1/0) 3.32 eV and (0/−1) 0.28 eV below HSE06's conduction-band bottom. That study's energy at a charge of +1 isn't plain r²SCAN's, whose self-interaction tends to spread a carrier. The trapped hole's energy is taken from its orbital, as calculated in the same structure without that carrier.", "At a charge of 0, it has 5 N at 2.26 to 2.94 Å, 3 Mg at 2.83 to 3.38 Å and 2 Ti at 3.20 to 3.37 Å, where Sr had 8 N at 2.76 to 3.10 Å, 3 Mg at 3.34 Å and 3 Ti at 3.34 Å (of which 1 Ti is now 3.64 Å away and 3 N are now 3.16 to 3.82 Å away), and lies 0.7 Å off the site. At a charge of −1, with one unpaired electron, it has 4 N at 2.23 to 2.56 Å, 2 Mg at 2.91 to 3.01 Å and 2 Ti at 3.07 to 3.35 Å, where Sr had 8 N at 2.76 to 3.10 Å, 3 Mg at 3.34 Å and 3 Ti at 3.34 Å (of which 1 Mg is now 3.71 Å away, 1 Ti is now 3.85 Å away and 4 N are now 3.35 to 3.81 Å away), and lies 0.9 Å off the site. At a charge of +1, with one unpaired electron and 73% of the atoms' spin on two N and one Ti, it has 4 N at 2.24 to 2.74 Å, 3 Mg at 2.74 to 3.46 Å and 2 Ti at 3.09 to 3.34 Å, where Sr had 8 N at 2.76 to 3.10 Å, 3 Mg at 3.34 Å and 3 Ti at 3.34 Å (of which 1 Ti is now 3.92 Å away and 4 N are now 3.20 to 3.85 Å away), and lies 0.8 Å off the site. At a charge of −2, it has 4 N at 2.16 to 2.89 Å, 2 Mg at 2.85 to 2.99 Å and 2 Ti at 3.19 to 3.24 Å, where Sr had 8 N at 2.76 to 3.10 Å, 3 Mg at 3.34 Å and 3 Ti at 3.34 Å (of which 1 Mg is now 3.57 Å away, 1 Ti is now 3.87 Å away and 4 N are now 3.24 to 3.77 Å away), and lies 0.8 Å off the site.", "That near the conduction-band bottom, and at so high a charge, (−1/−2) may not lie in the gap at all, given the error of the correction for the cell's size.", "The charge −1 is stable by only 0.11 eV, which is within this method's error, so it may not be stable at all."], "on_the_method": {"known_error": "This sort of defect wasn't checked systematically, but donors' levels deeper than 0.1 eV were 0.4 eV from measured ones on average, and anion vacancies' 0.2 eV."}}, "run_times": {"this_property": ["Our DFT code, r²SCAN DFPT permittivity and Born charges with their ground state (72 atoms, 16 k-points, further k-points of its own for the field's response): 98 s on 16 vCPUs (Intel Xeon).", "Our DFT code, RPA@r²SCAN dielectric matrix at one q-point with its ground state (72 atoms, 1 k-point, 4,018 empty bands, 100 eV screening cutoff): 14 min on 16 vCPUs (Intel Xeon).", "Our DFT code, DD-RSH-CAM single point (72 atoms, 2×2×2 k-mesh): 4.6 min on 32 vCPUs (Intel Xeon).", "Our DFT code, DD-RSH-CAM's screened stand-in single point with band energies (72 atoms, 2×2×2 k-mesh, bands at 2 k-points): 8.8 min on 32 vCPUs (Intel Xeon).", "Our DFT code, r²SCAN single point (72 atoms, 16 k-points): 14 s on 16 vCPUs (Intel Xeon).", "Our DFT code, HSE06 single point with band energies (72 atoms, 2×2×2 k-mesh, bands at 2 k-points): 4.5 min on 32 vCPUs (Intel Xeon).", "Our DFT code, r²SCAN single point with band energies (72 atoms, 3×3×3 k-mesh, bands at 4 k-points): 13 s on 16 vCPUs (AMD EPYC).", "Our DFT code, r²SCAN DFPT Γ-point phonons, permittivity and Born charges with their ground state (72 atoms, 16 k-points, further k-points of its own for the field's response): 10 min on 16 vCPUs (Intel Xeon).", "pydefect, finite-size charge corrections, 28 runs: 2 to 3 s each on 4 vCPUs, summing to 61 s.", "Its runs, timed or not, include those on the perfect crystal, and the semilocal search for the defect's structures."]}}